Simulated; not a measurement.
{"formula": "Nb2Mn3Ir", "space_group": "P6_3/mmc", "property": "Bader charges", "method": {"name": "r²SCAN, with Bader's analysis of the density", "program": "our DFT code", "known_error": "In our tests on over 100 crystals, our DFT code's and VASP's mean charges of an element differed by 0.01 e in the median, and by about 0.3 e at most, in perchlorates, where our DFT code's match a calculation with all the electrons."}, "notes": ["Sites are numbered by element in the order of the structure's list, and are given only where an element's atoms differ by 0.05 e or more.", "A range is over the atoms of one site, which the magnetic order or its distortion makes unlike.", "A Bader charge is not an oxidation state: in a salt it's usually smaller, and in an alloy it also counts how the atoms share the space.", "Our own script averages the atoms' charges, and gives any maximum of the density on a bond between two like atoms of a non-metal or metalloid to those atoms.", "Electrons between the atoms, as in an electride, count as an atom's unless the density has a maximum there.", "The values leave out spin–orbit coupling.", "The remaining notes are on the crystal's structure and ground state.", "r²SCAN can give a metal moments that are too large, or that the real one lacks, and can choose the wrong order.", "r²SCAN's large moments on Mn made several metals' volumes over 5% too large in our tests."], "caution": "The crystal's structure or ground state is in some doubt; see the notes after the results.", "structure": {"cell": {"a": 4.997, "c": 8.251}, "sites": [["Nb", "4f", "1/3", "2/3", 0.0648], ["Mn", "6h", 0.8286, 0.6572, 0.25], ["Ir", "2a", 0, 0, 0]], "relaxed_in": "r²SCAN", "starting_structure": "a calculated one, made by putting other elements into a structure from the Materials Project or the Crystallography Open Database and relaxing it with the learned potential PET-OMat"}, "values": {"mean_charges_e": {"Nb": 0.9, "Mn": 0.03, "Ir": -1.88}, "charges_of_unlike_sites_e": {"Mn": {"from": -0.02, "to": 0.05}}, "mean_basin_volumes_Å3": {"Nb": 15.3, "Mn": 12.5, "Ir": 21.1}}, "ground_state": {"method": "r²SCAN", "program": "our DFT code", "energy_above_hull_meV_per_atom": 5, "magnetic_order": "antiferromagnetic"}, "notes_on_the_results": {"notes": ["The remaining notes are on the crystal's structure and ground state.", "In its magnetic order, a distortion strains the crystal by up to 1.4% and shifts atoms by up to 0.09 Å, which is averaged out in the structure that is given."]}, "run_times": {"this_property": ["Our DFT code, r²SCAN single point with Bader charges (24 atoms, 250 k-points, spin-polarised): 94 s on 16 vCPUs (AMD EPYC)."]}}